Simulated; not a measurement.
{"formula": "AsSeI", "space_group": "P2_1/c", "property": "relaxed structure and ground state", "method": {"name": "SCAN", "program": "VASP 6.6.1", "in_general": "The crystal is relaxed with density functional theory in VASP, a plane-wave PAW code, using SCAN, a meta-GGA functional, with spin. DFT starts from a learned potential's guess (PET-MAD or PET-OMat) where that lies near the starting structure, and from the starting structure too where the guess goes far. A few collinear magnetic orders are tried wherever a moment survives, and the relaxation keeps the starting symmetry unless such an order lowers it. All this is at 0 K, for perfectly ordered crystals, without zero-point energy, spin–orbit coupling, a Hubbard U or long-range dispersion forces. VASP gives the energies, forces and stresses, and our own optimiser moves the atoms and the cell, with the stress corrected for the finite cutoff.", "caveats": ["Spin–orbit coupling, which is left out, may narrow this gap. In our tests on 207 iodides, pooled over methods from PBE and r²SCAN to hybrids and G₀W₀, it took 0.2 eV off the gap in the median, and up to 0.5."]}, "values": {"volume_Å3_per_atom": 31.56, "density_g_per_cm3": 4.93, "formation_energy_eV_per_atom": -0.178, "band_gap_eV": 1.65, "least_direct_gap_eV": 1.68, "magnetic_order": "none"}, "structure": {"cell": {"a": 9.19, "b": 4.11, "c": 13.536, "beta": 132.22}, "sites": [["As", "4e", 0.2189, 0.1551, 0.3635], ["Se", "4e", 0.09, 0.5752, 0.1916], ["I", "4e", 0.3603, -0.0318, 0.0782]], "relaxed_in": "SCAN", "starting_structure": "a measured one from the Crystallography Open Database", "before_relaxation": {"space_group": "P2_1/c", "cell": {"a": 8.839, "b": 4.189, "c": 12.729, "beta": 129.99}, "sites": [["As", "4e", 0.2187, 0.1378, 0.3608], ["Se", "4e", 0.0844, 0.5389, 0.1814], ["I", "4e", 0.3577, 0.0106, 0.0819]]}}, "measured": ["Measured at an unlisted temperature: a = 8.839 Å, b = 4.189 Å, c = 12.729 Å and β = 129.99° (Doklady Akademii Nauk SSSR 251, 1396, 1980; COD 1530126). The relaxed volume is 4.8% larger. In the measured cell, the relaxed fractional coordinates put every atom within 0.19 Å of its measured place."], "notes_on_the_results": {"notes": ["Relaxed AsSeI: space group P2_1/c, 12 atoms in the primitive cell, 31.56 Å³ per atom, 4.93 g/cm³", "Neighbours: As has 2 Se at 2.42 and 2.47 Å (95° apart) and 1 I at 2.73 Å [AsSe₂I trigonal pyramid]. Se has 2 As at 2.42 and 2.47 Å (96° apart). I has 1 As at 2.73 Å.", "The strongest bonds, judged by their lengths, form chains, and the shortest contact between those is As–I at 3.62 Å.", "Formation energy: −0.178 eV per atom, from grey As (space group R-3m), trigonal Se (space group P3_121) and solid I₂ (space group Cmce).", "Magnetism: no moments survive from a start with parallel spins.", "Band gap (SCAN): 1.65 eV, indirect, from a point near k = (0.14, 0, −0.4) to the zone-boundary point k = (0.5, 0, 0). At their nearest, the two edges' k-points lie 0.29 Å⁻¹ apart. The least direct gap is 1.68 eV, at the zone-boundary point k = (0.5, 0, 0). Spin–orbit coupling, which is left out, may narrow this gap. In our tests on 207 iodides, pooled over methods from PBE and r²SCAN to hybrids and G₀W₀, it took 0.2 eV off the gap in the median, and up to 0.5. Here k is in the reciprocal axes of the conventional cell."]}, "run_times": {"this_calculation": ["VASP, SCAN single point (12 atoms, 12 k-points, spin-polarised, light settings): 3.0 min on 4 vCPUs (AMD EPYC).", "The learned potential PET-OMat, finite-difference Hessian to precondition DFT's relaxation, 2 runs (12 atoms): 10 to 13 s each on 4 vCPUs (AMD EPYC).", "VASP, SCAN relaxation, 2 runs (12 atoms): 3.9 min (12 k-points, 6 steps) and 5.5 min (60 k-points, 3 steps) on 16 vCPUs.", "VASP, SCAN single point with band energies (12 atoms, 24 k-points, bands at 136 k-points): 11 min on 16 vCPUs (AMD EPYC).", "Together these used 5.5 vCPU-hours."]}}